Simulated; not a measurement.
{"formula": "ZnWN2", "space_group": "P6_3/mmc", "property": "self-trapping of a carrier as a small polaron", "of": {"carrier": "electron"}, "method": {"name": "r²SCAN supercell at one k-point, searched from several distortions in PBEsol, with the carrier's self-interaction avoided by taking its energy from an orbital of the distorted, neutral cell and its forces from a run with a twentieth of it", "program": "VASP 6.6.1, with our DFT code for the permittivities", "known_error": "In 34 cases in oxides and halides, of which only three were free holes, it agreed with measurement on whether a carrier traps itself."}, "notes": ["A starting distortion around a single atom was calculated for W and Zn, and for no other element.", "The values leave out spin–orbit coupling."], "caution": "The crystal's structure or ground state is in some doubt; see the notes after the results.", "values": {"trapping_energy_eV": 0.0}, "structure": {"cell": {"a": 2.904, "c": 10.768}, "sites": [["Zn", "2a", 0, 0, 0], ["W", "2c", "1/3", "2/3", 0.25], ["N", "4f", "1/3", "2/3", 0.6294]], "relaxed_in": "r²SCAN", "starting_structure": "a calculated one from the Open Quantum Materials Database"}, "ground_state": {"method": "r²SCAN", "program": "our DFT code", "energy_above_hull_meV_per_atom": 35, "magnetic_order": "none"}, "notes_on_the_results": {"notes": ["The supercell has 96 atoms, and its images lie 10.1 Å apart. In that cell, at one mean-value k-point, away from Γ, VASP relaxed three starting distortions with PBEsol, in which none bound the electron, and then the likeliest of them with r²SCAN. In r²SCAN, at that k-point, the undistorted cell's lowest empty orbital is 57% on W, 24% on N and 19% on Zn, counting only what lies within spheres about the atoms, which would miss much of it if it is s-like.", "No self-trapped electron was found. From the likeliest starting structure it spread too far to count as localised in both functionals, even when the forces that it exerts on the atoms were artificially increased. So the trapping energy is given as 0. A large polaron, wider than the cell, isn't ruled out.", "The remaining notes are on the crystal's structure and ground state.", "Another structure of this formula, one built by analogy with a form of ZnMoN₂, in space group P6_3mc, lies 24 meV per atom below the crystal.", "In r²SCAN, a gap as narrow as this crystal's is often half the real one, or less."]}, "run_times": {"this_property": ["Our DFT code, r²SCAN single point (8 atoms, 192 k-points): 8 s on 4 vCPUs (Intel Xeon Platinum 8375C).", "Our DFT code, r²SCAN DFPT Γ-point phonons, permittivity and Born charges with their ground state (8 atoms, 243 k-points, further k-points of its own for the field's response): 15 s on 16 vCPUs (AMD EPYC).", "pydefect, finite-size charge corrections: 2 s on 4 vCPUs (Intel Xeon)."]}}